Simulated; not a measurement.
{"formula": "Cs3Bi2Br9", "space_group": "P-3m1", "property": "the gap in a hybrid whose exact exchange follows the crystal's screening at every distance", "method": {"name": "a range-separated dielectric-dependent hybrid, starting from the crystal as relaxed in r²SCAN+rVV10", "program": "dft", "run_in": "DD-RSH-CAM with spin–orbit coupling", "in_general": "DD-RSH-CAM (Chen et al., 2018, Phys. Rev. Materials 2, 073803) has full exact exchange at short range, and at long range a share 1/ε∞, by r²SCAN. Elements beyond Ni bring spin–orbit coupling, except beside some lanthanides. Zero-point motion is omitted. On 37 semiconductors without O or Cu, at measured cells, its mean error was 0.16 eV, and plain HSE06's 0.22. Many oxides' gaps are 0.5 to 1 eV too wide. The DFT code gives the permittivity, the screening and the levels. Our own scripts fit the range, and find the band edges, taking levels between the k-mesh's points from a like hybrid of shorter range."}, "structure": {"cell": {"a": 7.896, "c": 9.798}, "sites": [["Cs", "1a", 0, 0, 0], ["Cs", "2d", "1/3", "2/3", 0.336], ["Bi", "2d", "1/3", "2/3", 0.8068], ["Br", "3e", 0.5, 0, 0], ["Br", "6i", 0.1638, 0.8362, 0.6593]], "relaxed_in": "r²SCAN+rVV10", "starting_structure": "a measured one from the Crystallography Open Database"}, "values": {"band_gap_by_DD-RSH-CAM_in_eV": 3.16, "excess_of_the_least_direct_gap_over_the_band_gap_by_DD-RSH-CAM_in_eV": 0.16, "electronic_permittivity_by_r²SCAN": 3.89, "inverse_range_of_the_screening_in_Å⁻¹": 1.13}, "notes_on_the_results": {"notes": ["The DFT code calculated the crystal as relaxed in r²SCAN+rVV10, with no atom moved, and made its orbitals self-consistent in the dielectric-dependent hybrid DD-RSH-CAM. Here its share of exact exchange falls from 100% at short range to 25.7% at long range, and the rest is PBE's. The share is half way down when two electrons are 0.42 Å apart.", "The share at long range is the inverse of the electronic permittivity, which by perturbation theory in r²SCAN is 3.89, the mean of the principal values 3.88, 3.89 and 3.89.", "The inverse range, μ = 1.13 Å⁻¹, is fitted to the screening, as calculated at 1202 wavevectors in the random-phase approximation on r²SCAN's bands.", "Band gap in DD-RSH-CAM, with spin–orbit coupling: 3.16 eV, indirect, from a point near k = (0.08, 0.08, 0) to A. The least direct gap is 3.32 eV, at Γ. Without the coupling the band gap is 4.05 eV. The change that the coupling makes was found on a coarser k-mesh. Here k is in the reciprocal axes of the conventional cell."]}, "run_times": {"this_calculation": ["r²SCAN DFPT permittivity and Born charges with their ground state (14 atoms, 36 k-points, further k-points of its own for the field's response): 14 s on 16 vCPUs (AMD EPYC).", "RPA@r²SCAN dielectric matrix at one q-point with its ground state (14 atoms, 1 k-point, 2,207 empty bands, 100 eV screening cutoff): 48 s on 16 vCPUs (AMD EPYC).", "DD-RSH-CAM single point, 2 runs (14 atoms): 49 s (9 k-points) and 1.7 min (18 k-points) on 16 vCPUs.", "DD-RSH-CAM's screened stand-in single point with band energies, 2 runs (14 atoms): 64 s (9 k-points, bands at 6 k-points) and 2.9 min (18 k-points, bands at 4 k-points) on 16 vCPUs.", "r²SCAN+SOC single point with band energies (14 atoms, 18 k-points, with a search for the band edges over many further k-points): 28 s on 16 vCPUs (AMD EPYC).", "DD-RSH-CAM+SOC single point (14 atoms, 9 k-points): 5.9 min on 16 vCPUs (Intel Xeon).", "DD-RSH-CAM's screened stand-in+SOC single point with band energies (14 atoms, 9 k-points, bands at 3 k-points): 5.5 min on 32 vCPUs (Intel Xeon).", "Together these used 6.6 vCPU-hours."]}}